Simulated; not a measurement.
{"formula": "Nb10Mo", "space_group": "C2/m", "property": "electric field gradients and quadrupole couplings", "method": {"name": "r²SCAN", "program": "dft", "known_error": "In our tests on 74 crystals, 83 quadrupole couplings of various elements lay typically 10% from the measured ones, and within 25% four times in five, though small ones can be far off."}, "notes": ["The gradients are for atoms at rest. Vzz is the tensor's principal value of largest size. A coupling is the size of eQVzz/h, for the isotope's tabulated quadrupole moment Q (Stone, IAEA, INDC(NDS)-0833, 2021). A site's number counts its element's sites in the structure's order."], "caution": "Some of these results are doubtful; see the notes after them.", "structure": {"cell": {"a": 13.439, "b": 4.707, "c": 7.079, "beta": 119.21}, "sites": [["Nb", "4i", 0.0896, 0, 0.4439], ["Nb", "4i", 0.1792, 0, 0.9113], ["Nb", "4i", 0.2741, 0, 0.3651], ["Nb", "4i", 0.3661, 0, 0.8213], ["Nb", "4i", 0.4525, 0, 0.273], ["Mo", "2a", 0, 0, 0]], "relaxed_in": "r²SCAN", "starting_structure": "a guess, made by putting other elements into another crystal's structure, and relaxing or resizing it with learned potentials"}, "values": {"sites": {"Nb1": {"Vzz_1e21_V_per_m2": 1.17, "asymmetry": 0.47, "Vzz_axis": "along a", "isotope": "93Nb", "quadrupole_coupling_size_MHz": 9.02, "highest_NQR_line_MHz": 1.48}, "Nb2": {"Vzz_1e21_V_per_m2": -0.86, "asymmetry": 0.55, "Vzz_axis": "along its bonds to Mo and Nb", "isotope": "93Nb", "quadrupole_coupling_size_MHz": 6.67, "highest_NQR_line_MHz": 1.08}, "Nb3": {"Vzz_1e21_V_per_m2": 1.74, "asymmetry": 0.37, "Vzz_axis": "at 18° to its shortest bond (to Nb)", "isotope": "93Nb", "quadrupole_coupling_size_MHz": 13.5, "highest_NQR_line_MHz": 2.22}, "Nb4": {"Vzz_1e21_V_per_m2": -2.41, "asymmetry": 0.6, "Vzz_axis": "along b", "isotope": "93Nb", "quadrupole_coupling_size_MHz": 18.6, "highest_NQR_line_MHz": 3.01}, "Nb5": {"Vzz_1e21_V_per_m2": 0.89, "asymmetry": 0.01, "Vzz_axis": "towards a neighbouring Nb", "isotope": "93Nb", "quadrupole_coupling_size_MHz": 6.91, "highest_NQR_line_MHz": 1.15}, "Mo": {"Vzz_1e21_V_per_m2": 1.54, "asymmetry": 0.33, "isotope": "95Mo", "quadrupole_coupling_size_MHz": 0.819, "highest_NQR_line_MHz": 0.241}}}, "ground_state": {"method": "r²SCAN", "program": "dft", "energy_above_hull_meV_per_atom": 5, "magnetic_order": "none"}, "notes_on_the_results": {"notes": ["At Nb1, a coarser mesh of k-points changes the gradient by 16%.", "At Nb2, a coarser mesh of k-points changes the gradient by 23%.", "At Nb3, a coarser mesh of k-points changes the gradient by 8%.", "At Nb4, a coarser mesh of k-points changes the gradient by 7%.", "At Nb5, a coarser mesh of k-points changes the gradient by 22%.", "By Löwdin's projections, Nb1's d orbitals hold 4.32 electrons, and dxy + dx²−y² − (dxz + dyz)/2 − dz² is −0.03, with z along the axis of Vzz; Nb3's d orbitals hold 4.36 electrons, and dxy + dx²−y² − (dxz + dyz)/2 − dz² is −0.08, with z along the axis of Vzz; Nb4's d orbitals hold 4.30 electrons, and dxy + dx²−y² − (dxz + dyz)/2 − dz² is +0.06, with z along the axis of Vzz. These counts move charge from anions to cations, so they compare only between sites with like neighbours, and to about 0.03 electron. A positive imbalance makes Vzz more positive, but uneven p orbitals, which aren't counted, often outweigh it.", "At Mo, a coarser mesh of k-points may change the gradient by up to a quarter, or by 0.04 × 10²¹ V/m² where it is small."]}, "run_times": {"this_property": ["r²SCAN single point with electric field gradients, 2 runs (11 atoms): 12 s (980 k-points) and 13 s (525 k-points) on 16 vCPUs (AMD EPYC).", "r²SCAN single point (11 atoms, 525 k-points): 19 s on 16 vCPUs (AMD EPYC).", "Together these used 12 vCPU-minutes."]}}